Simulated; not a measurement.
{"formula": "Sr6CdZr(BO3)6", "space_group": "R-3", "property": "lattice thermal conductivity", "of": {"temperature_K": 300}, "method": {"name": "the phonons' Boltzmann equation with three-phonon, four-phonon and isotope scattering, and wave-like tunnelling between branches, on forces from r²SCAN", "program": "The DFT code, phono3py 4.13 and FourPhonon 1.3, with our own scripts for the force constants", "known_error": "In our test of r²SCAN near 300 K on 7 crystals with such strongly damped phonons, it was typically a factor of 1.4 from the measured value, and mostly too low."}, "notes": ["The crystal is taken as perfectly ordered, and any mixing of its elements on one kind of site, as in a solid solution, would usually lower the conductivity, and greatly if their masses differ widely.", "The conductivity is a mean over directions, for the perfect lattice as it is at 0 K, whether or not that survives to this temperature.", "The force constants were fitted to the forces in 48 randomly displaced supercells, with Born charges found by perturbation theory with r²SCAN.", "The strongest bonds set the cubic forces' share, which says little of a loosely held atom.", "The carriers' medians are weighted by the heat that each mode carries, and that of the free path needn't be the product of the other two. These medians follow whichever modes still carry the heat, so more scattering can raise them.", "Branches are counted from the lowest at each wavevector.", "The phonons' mesh has 135 wavevectors, and a listed mode's share of the heat is that of all its equivalent wavevectors together. The modes nearest Γ also stand for the longer waves that the mesh misses, so their shares, and those of the lowest frequencies, depend on the mesh.", "Tunnelling between branches is in the conductivity, and is left out of the shares of the heat and of the medians.", "An element's sites are numbered in the order in which the structure lists them.", "Wavevectors q are in the reciprocal axes of the conventional cell.", "The remaining notes are on the crystal's structure and ground state.", "The gap in r²SCAN is typically 20 to 30% too narrow, by our tests."], "caution": "Some of these results are doubtful; see the notes after them.", "values": {"conductivity_W_per_m_K": 1.5, "conductivity_by_axis_W_per_m_K": {"a": 1.4, "b": 1.4, "c": 1.6}, "isotopically_pure_conductivity_W_per_m_K": 1.5, "conductivity_in_100_nm_grains_W_per_m_K": 1.3, "conductivity_by_axis_within_one_100_nm_grain_W_per_m_K": {"a": 1.2, "b": 1.2, "c": 1.4}, "frequency_below_which_heat_is_carried_in_100_nm_grains_cm-1": {"50%": 51, "90%": 191}, "percent_of_heat_by_the_lowest_three_branches_in_100_nm_grains": 75, "lattice_thermal_diffusivity_mm2_per_s": 0.64, "isochoric_heat_capacity_MJ_per_m3_K": 2.26, "heat_carriers": {"median_free_path_nm": 16, "median_speed_km_per_s": 2.8, "median_lifetime_ps": 3.9, "percent_of_heat_capacity_that_carries_half_the_heat": 0.47}, "frequency_below_which_heat_is_carried_cm-1": {"50%": 45, "90%": 158}, "percent_of_heat_by_frequency_cm-1": {"0 to 50": 53, "50 to 100": 30, "100 to 150": 6, "150 to 200": 3, "200 to 250": 2, "250 to 300": 3, "over 300": 3}, "percent_of_heat_by_branch": {"1": 30, "2": 34, "3": 15, "4": 0, "5": 1, "6": 1, "7 to 96": 19}, "modes_that_carry_the_most_heat": [{"branch": 2, "at": "q = (1/3, 0, 0)", "equivalent_wavevectors": 6, "frequency_cm-1": 36, "speed_km_per_s": 3.3, "lifetime_ps": 8.7, "percent_of_heat": 8.7}, {"branch": 2, "at": "q = (0, 1/3, 1/5)", "equivalent_wavevectors": 6, "frequency_cm-1": 38, "speed_km_per_s": 2.9, "lifetime_ps": 12, "percent_of_heat": 7.2}, {"branch": 3, "at": "q = (1/3, 0, 0)", "equivalent_wavevectors": 6, "frequency_cm-1": 52, "speed_km_per_s": 4.5, "lifetime_ps": 3.6, "percent_of_heat": 6.8}, {"branch": 1, "at": "q = (0, 1/3, 1/5)", "equivalent_wavevectors": 6, "frequency_cm-1": 35, "speed_km_per_s": 2.9, "lifetime_ps": 11, "percent_of_heat": 6.8}, {"branch": 1, "at": "q = (1/3, 0, 0)", "equivalent_wavevectors": 6, "frequency_cm-1": 27, "speed_km_per_s": 2.5, "lifetime_ps": 10, "percent_of_heat": 6.2}, {"branch": 2, "at": "q = (1/3, 0, 1/5)", "equivalent_wavevectors": 6, "frequency_cm-1": 38, "speed_km_per_s": 2.8, "lifetime_ps": 7.7, "percent_of_heat": 4.6}, {"branch": 3, "at": "q = (0, 0, 1/5)", "equivalent_wavevectors": 2, "frequency_cm-1": 42, "speed_km_per_s": 5.5, "lifetime_ps": 6.0, "percent_of_heat": 3.7}, {"branch": 1, "at": "q = (1/3, 0, 1/5)", "equivalent_wavevectors": 6, "frequency_cm-1": 36, "speed_km_per_s": 3.0, "lifetime_ps": 5.3, "percent_of_heat": 3.5}], "heat_capacity_weighted_anharmonic_linewidth_percent_of_frequency": 4.2, "cubic_forces_at_classical_thermal_displacements_percent_of_harmonic": 14, "four_phonon_percent_of_heat_carrying_phonons_scattering": 11, "tunnelling_percent_of_conductivity": 32}, "structure": {"cell": {"a": 12.232, "c": 9.343}, "sites": [["Sr", "18f", 0.0346, 0.4669, 0.3131], ["Cd", "3a", 0, 0, 0], ["Zr", "3b", 0, 0, 0.5], ["B", "18f", 0.0602, 0.1954, 0.2358], ["O", "18f", 0.0087, 0.265, 0.188], ["O", "18f", 0.0315, 0.8667, 0.1527], ["O", "18f", 0.0456, 0.1605, 0.381]], "relaxed_in": "r²SCAN", "starting_structure": "a calculated one from the Materials Cloud three-dimensional crystals database, as copied in the data set Massive Atomic Diversity"}, "ground_state": {"method": "r²SCAN", "program": "dft", "energy_above_hull_meV_per_atom": 0, "magnetic_order": "none"}, "notes_on_the_results": {"notes": ["The conductivity would be 9% higher without four-phonon scattering, and unchanged in the relaxation-time approximation.", "Our own correction for the longest sound waves, which phono3py's mesh samples poorly, gives 15% of the conductivity.", "The grains' walls are taken to scatter every phonon. The conductivity in grains includes 0.46 W/(m K) of tunnelling, which was calculated again with the walls' scattering added to the modes' widths. The values by axis within one grain include tunnelling.", "Tunnelling isn't calculated again for the mean values without four-phonon scattering and with one isotope of each element, but is held at 0.46 W/(m K).", "By the fitted force constants, the lowest optical mode at Γ is 81 cm⁻¹, with 76% of its kinetic energy on Sr and 14% on O; and the lowest mode of the waves that double the cell, at q = (1/2, 0, 1/2), is 58 cm⁻¹, with 63% of its kinetic energy on Sr, 20% on O (10% on O3) and 13% on Zr. A mode can be low because its atoms are heavy, so these shares needn't show which atom is held most loosely.", "At 300 K its phonons are strongly damped. Heat then also shifts their frequencies, which is left out, and can change the value by a third or more.", "A separate calculation of its harmonic spectrum, by frozen waves, found no imaginary mode at its own wavevectors."]}, "run_times": {"this_property": ["Drawing of randomly displaced supercells: 3 s on 4 vCPUs (AMD EPYC).", "r²SCAN single point, 50 runs: from 8 s (160 atoms, 2 k-points) to 56 s (160 atoms, 2×2×2 k-mesh) on 16 vCPUs, summing to 15 min.", "r²SCAN single point, 2 runs (96 atoms, 2 k-points): 27 to 30 s each on 4 vCPUs (AMD EPYC).", "r²SCAN DFPT permittivity and Born charges with their ground state (32 atoms, 3×3×3 k-mesh, further k-points of its own for the field's response): 18 s on 16 vCPUs (AMD EPYC).", "phono3py and FourPhonon, phonon Boltzmann transport with three-phonon scattering and randomly sampled four-phonon processes, after a fit of force constants to given forces (32 atoms, 135 three-phonon q-points): 5.8 min on 16 vCPUs (AMD EPYC).", "Together these used 5.6 vCPU-hours."]}}